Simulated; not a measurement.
{"material": "amorphous SiO₂/largely crystalline HfO₂ with an oxide layer of 50% Ba and 50% Nd", "family": "dipole layers between amorphous silica and largely crystalline hafnia", "design": {"dopant": "Ba", "codopant": "Nd", "share": 50}, "added_cations_1e14_per_cm2": {"Ba": 3.63, "Nd": 3.63}, "method": "Learned potentials made this structure. NEP89 quenched the two films, and PET-MAD relaxed them, and then, with every mass set to 25 u, melted the middle of the stack at 5000 K, held it at 3200 K for 4.5 ps, cooled it to 1400 K in 9 ps and then to 100 K, and relaxed it. r²SCAN in our DFT code at 500 eV (PAW, Γ point, dipole correction) then relaxed it for up to 12 steps, towards 0.12 eV/Å. Atoms tagged 0 stayed where the potentials put them, and those tagged 2 moved as one body. The undoped stacks' and crystalline oxides' values were calculated beforehand in our DFT code, with the same PAW files. A threshold shift is the vacuum step of a blank, which is the same stack with a layer of HfO₂, less this stack's. The learned potential is poor for open 4f shells, so it melted La in place of Nd, and only the DFT relaxation tells the two apart. There Nd is trivalent, with its 4f electrons held in the core, so their levels are left out of the gap.", "check_against_measurements": "This method missed its check: for six elements, differences between mean shifts were 0.32 V off, where 0.25 was allowed and predicting no change gives 0.44. That supports a large change's direction, and not its size. The other quantities are unchecked. No measured shift was compared for Ba. No measured shift was compared for Nd.", "limits": "There is no silicon channel, gate metal or fixed charge, and the layer was put at the interface by hand. The potentials have no explicit long-range electrostatics. PET-MAD's energies favour large dipoles more than r²SCAN's do, so it probably exaggerates differences between layers. The slab's free faces can set its gap. The melt's height is fixed by an assumed volume for each oxide, which the added thickness mostly repeats.", "note": "This is one small glass. Its step scatters from glass to glass by 0.6 to 1.2 V, depending on the layer, so only the mean of many is a prediction. A state's shares are as our DFT code divides it among the atoms, and another division would give other shares.", "caution": "Some of these results are doubtful; see the notes after them.", "zero_of_the_shifts": "The blank only adds HfO₂ to HfO₂, which should shift nothing, yet its vacuum step lies 0.26 ± 0.05 V from that of the stack with no layer, for an unknown cause. So the zero of these shifts is unsure by about that much, and those from the blank were mostly more negative than the measured ones.", "threshold_shift_of_all_cells_V": {"mean": -1.04, "standard_error": 0.076, "cells": 128, "mean_from_the_stack_with_no_layer": -0.775}, "r2SCAN": {"vacuum_step_hafnia_less_silica_eV": -0.19, "slab_gap_eV": 3.021, "highest_filled_state_shares": {"O": 0.94, "Si": 0.0, "Hf": 0.04, "Nd": 0.0, "Ba": 0.01}, "lowest_empty_state_shares": {"O": 0.36, "Si": 0.03, "Hf": 0.0, "Nd": 0.48, "Ba": 0.13}, "threshold_shift_V": -1.418, "largest_force_left_eV_per_angstrom": 0.346, "dopants": {"Ba": {"effective_coordination_number": 5.47, "oxygen_bond_angstrom": 2.711, "share_of_its_oxygens_on_Si": 0.41, "share_of_its_oxygens_on_Hf": 0.68}, "Nd": {"effective_coordination_number": 4.97, "oxygen_bond_angstrom": 2.384, "share_of_its_oxygens_on_Si": 0.62, "share_of_its_oxygens_on_Hf": 0.38}}, "Si_O_Si_bridges": 42, "oxygens_on_one_Si": 12, "O_O_bonds": 0}, "structure_from_the_learned_potentials": {"cell_angstrom": [10.5, 10.5, 30.0], "elements": "O O O Si O Si O Si O O O Si Si O Si O Si O O Si O O O Si Si O O O Si Si O Si O Si O Si O Si O Si O O Si O Si O O O O Si O O O O O O O O O O Si O Si O Si O O O O O Si O Hf Hf O Hf O O O O O O Hf O Hf Hf O Hf O Hf O O O O O Hf Hf Hf O O Hf O Hf O O O O Hf Hf O O O Hf O O O Hf O O Hf O O O Hf O O O O O O Hf O Hf O O O Hf O O Hf O O Hf O O Nd Ba O O O O Ba Nd Ba O Nd O O O Nd Ba O", "tags": "111010011010001111101001000000111001010101100100101101010011110010001110222112122122121111221112111212121121212122121122212221212111212212121221111111111111111111", "positions_angstrom": [[2.566, 5.673, 10.174], [4.259, 1.451, 12.385], [4.428, 0.282, 10.029], [3.048, 6.274, 8.72], [3.891, 7.547, 16.788], [3.704, 4.766, 6.255], [3.866, 1.414, 7.766], [4.539, 0.02, 11.613], [4.609, 8.528, 14.336], [5.513, 8.206, 5.64], [9.146, 3.283, 12.347], [8.765, 9.824, 6.573], [5.03, 0.634, 8.582], [2.208, 0.648, 5.816], [3.291, 8.421, 13.4], [6.435, 8.522, 10.016], [5.673, 7.225, 9.337], [10.161, 7.408, 11.486], [8.466, 1.778, 10.136], [8.962, 6.721, 6.764], [4.327, 0.931, 16.08], [8.94, 5.704, 8.044], [10.147, 10.12, 5.729], [2.835, 4.149, 10.744], [7.987, 1.631, 8.56], [7.657, 6.452, 5.794], [0.04, 3.918, 9.201], [5.44, 9.821, 7.691], [5.764, 9.775, 6.084], [8.961, 4.293, 8.84], [7.471, 1.233, 16.545], [6.937, 8.816, 11.551], [0.423, 1.636, 8.091], [3.611, 1.467, 6.165], [2.461, 5.691, 5.652], [5.154, 7.857, 15.745], [8.666, 0.412, 7.763], [9.944, 9.003, 11.439], [1.766, 6.825, 7.899], [0.56, 0.213, 9.064], [6.324, 6.992, 7.838], [8.207, 4.387, 10.273], [5.073, 2.877, 12.332], [6.371, 1.542, 8.632], [6.106, 6.777, 6.232], [0.21, 9.732, 12.679], [8.414, 3.063, 7.91], [5.112, 5.533, 5.829], [6.015, 10.089, 12.052], [1.471, 6.856, 6.29], [5.65, 6.085, 10.446], [3.438, 9.472, 12.153], [4.819, 0.511, 5.489], [4.348, 3.852, 11.238], [8.879, 8.308, 7.169], [6.606, 2.71, 11.802], [3.632, 4.993, 7.876], [3.628, 3.132, 5.843], [3.124, 6.886, 12.999], [10.351, 9.588, 9.971], [0.605, 9.634, 14.277], [8.405, 9.477, 11.597], [1.202, 9.896, 6.235], [1.726, 8.403, 5.755], [8.088, 2.977, 11.201], [1.096, 9.805, 7.839], [4.09, 7.516, 8.919], [7.354, 10.024, 5.756], [1.095, 1.245, 10.274], [2.492, 3.201, 9.466], [1.038, 2.563, 9.269], [10.402, 6.494, 6.022], [4.076, 9.458, 24.077], [9.333, 9.453, 24.09], [5.223, 0.705, 24.511], [4.47, 9.787, 20.589], [6.456, 4.331, 20.956], [0.297, 2.453, 22.693], [2.896, 5.883, 19.294], [5.548, 5.957, 22.692], [5.219, 4.208, 24.507], [7.066, 7.722, 20.861], [4.072, 5.954, 24.077], [8.079, 2.453, 22.507], [3.115, 7.778, 18.667], [1.414, 0.705, 22.975], [9.328, 6.832, 19.393], [0.524, 5.81, 19.879], [1.28, 7.877, 18.035], [7.778, 5.702, 19.953], [0.3, 9.455, 22.694], [8.074, 5.957, 22.506], [2.302, 2.496, 18.206], [1.358, 4.053, 20.826], [4.179, 3.767, 20.122], [1.409, 7.704, 22.971], [5.817, 2.451, 20.238], [2.535, 2.502, 20.144], [8.702, 9.396, 18.61], [2.783, 0.71, 24.45], [0.773, 3.366, 17.229], [10.476, 7.699, 24.505], [4.512, 5.747, 20.59], [5.219, 7.705, 24.508], [5.757, 6.064, 19.137], [6.398, 0.546, 20.983], [8.037, 0.705, 24.468], [5.812, 0.371, 17.202], [4.074, 2.454, 24.079], [1.182, 1.105, 20.807], [2.822, 5.951, 22.488], [10.123, 8.716, 15.139], [1.41, 4.203, 22.972], [2.828, 9.466, 22.49], [5.808, 6.43, 15.38], [5.554, 9.458, 22.698], [9.654, 2.324, 20.67], [6.853, 7.582, 12.543], [2.779, 4.206, 24.446], [9.331, 2.451, 24.089], [0.294, 5.952, 22.689], [10.069, 2.352, 18.672], [8.034, 7.706, 24.463], [6.664, 4.206, 22.989], [10.476, 4.202, 24.507], [7.828, 2.347, 19.775], [2.826, 2.453, 22.489], [9.383, 4.486, 20.481], [2.78, 7.707, 24.44], [9.217, 0.357, 20.735], [7.667, 9.57, 20.234], [5.827, 2.266, 18.238], [9.328, 5.951, 24.088], [4.193, 7.781, 20.569], [8.033, 4.204, 24.463], [8.083, 9.463, 22.507], [8.168, 2.749, 17.81], [10.48, 0.702, 24.51], [1.171, 7.553, 20.817], [6.668, 0.706, 22.992], [0.593, 5.156, 17.931], [5.553, 2.455, 22.699], [6.664, 7.706, 22.989], [2.914, 9.67, 19.328], [6.151, 8.972, 16.368], [5.322, 6.012, 12.789], [8.439, 7.65, 16.885], [2.027, 3.754, 15.676], [2.084, 8.914, 14.357], [0.826, 0.679, 14.742], [5.771, 9.767, 19.002], [1.471, 6.649, 15.832], [10.472, 5.245, 11.526], [8.845, 1.504, 14.386], [7.701, 4.66, 18.101], [2.917, 1.91, 14.726], [1.776, 3.975, 11.936], [4.953, 3.554, 13.763], [4.097, 1.26, 20.472], [0.447, 9.518, 19.682], [4.825, 4.556, 17.247], [9.511, 3.1, 16.249]]}, "structure_after_r2SCAN": {"cell_angstrom": [10.5, 10.5, 30.0], "elements": "O O O Si O Si O Si O O O Si Si O Si O Si O O Si O O O Si Si O O O Si Si O Si O Si O Si O Si O Si O O Si O Si O O O O Si O O O O O O O O O O Si O Si O Si O O O O O Si O Hf Hf O Hf O O O O O O Hf O Hf Hf O Hf O Hf O O O O O Hf Hf Hf O O Hf O Hf O O O O Hf Hf O O O Hf O O O Hf O O Hf O O O Hf O O O O O O Hf O Hf O O O Hf O O Hf O O Hf O O Nd Ba O O O O Ba Nd Ba O Nd O O O Nd Ba O", "tags": "111010011010001111101001000000111001010101100100101101010011110010001110222112122122121111221112111212121121212122121122212221212111212212121221111111111111111111", "positions_angstrom": [[2.587, 5.544, 10.131], [4.401, 1.499, 12.375], [4.455, 0.312, 10.027], [3.048, 6.274, 8.72], [3.495, 7.699, 16.391], [3.704, 4.766, 6.255], [3.866, 1.414, 7.766], [4.531, 0.047, 11.609], [4.365, 8.35, 13.916], [5.513, 8.206, 5.64], [9.417, 3.371, 12.183], [8.765, 9.824, 6.573], [5.03, 0.634, 8.582], [2.208, 0.648, 5.816], [2.959, 8.477, 13.115], [6.44, 8.456, 10.028], [5.665, 7.187, 9.342], [10.154, 7.343, 11.349], [8.488, 1.8, 10.129], [8.962, 6.721, 6.764], [3.986, 1.258, 15.503], [8.94, 5.704, 8.044], [10.147, 10.12, 5.729], [3.011, 3.963, 10.505], [7.987, 1.631, 8.56], [7.657, 6.452, 5.794], [0.04, 3.918, 9.201], [5.44, 9.821, 7.691], [5.764, 9.775, 6.084], [8.961, 4.293, 8.84], [7.079, 1.397, 16.089], [6.9, 8.723, 11.584], [0.344, 1.62, 8.026], [3.611, 1.467, 6.165], [2.461, 5.691, 5.652], [4.832, 7.947, 15.459], [8.666, 0.412, 7.763], [9.894, 8.935, 11.288], [1.766, 6.825, 7.899], [0.472, 0.209, 9.016], [6.324, 6.992, 7.838], [8.17, 4.422, 10.235], [5.183, 2.938, 12.14], [6.371, 1.542, 8.632], [6.106, 6.777, 6.232], [0.283, 9.756, 12.346], [8.414, 3.063, 7.91], [5.112, 5.533, 5.829], [5.956, 9.989, 12.066], [1.471, 6.856, 6.29], [5.528, 6.067, 10.463], [3.281, 9.593, 11.965], [4.819, 0.511, 5.489], [4.551, 3.565, 10.762], [8.879, 8.308, 7.169], [6.805, 2.746, 11.942], [3.632, 4.993, 7.876], [3.628, 3.132, 5.843], [2.639, 6.96, 12.682], [10.182, 9.572, 9.818], [0.495, 9.877, 13.967], [8.371, 9.381, 11.598], [1.202, 9.896, 6.235], [1.726, 8.403, 5.755], [8.22, 3.056, 11.176], [1.096, 9.805, 7.839], [4.09, 7.516, 8.919], [7.354, 10.024, 5.756], [1.023, 1.236, 10.218], [2.463, 3.122, 9.238], [0.983, 2.535, 9.189], [10.402, 6.494, 6.022], [3.659, 9.726, 23.546], [8.916, 9.721, 23.558], [4.806, 0.973, 23.98], [4.058, 10.046, 20.071], [6.054, 4.571, 20.434], [-0.12, 2.721, 22.162], [2.418, 6.121, 18.826], [5.132, 6.225, 22.161], [4.802, 4.476, 23.976], [6.654, 7.997, 20.325], [3.655, 6.223, 23.546], [7.662, 2.722, 21.976], [2.615, 8.025, 18.22], [0.997, 0.973, 22.444], [8.893, 7.052, 18.845], [0.089, 6.052, 19.352], [0.8, 8.119, 17.529], [7.342, 5.953, 19.432], [-0.117, 9.723, 22.163], [7.657, 6.225, 21.975], [1.945, 2.83, 17.662], [0.924, 4.288, 20.299], [3.772, 4.024, 19.59], [0.992, 7.972, 22.44], [5.42, 2.7, 19.737], [2.131, 2.765, 19.615], [8.372, 9.639, 18.129], [2.366, 0.978, 23.919], [0.356, 3.584, 16.688], [10.059, 7.968, 23.974], [4.069, 6.006, 20.111], [4.802, 7.974, 23.977], [5.317, 6.309, 18.666], [5.995, 0.817, 20.463], [7.62, 0.974, 23.937], [5.373, 0.636, 16.694], [3.656, 2.723, 23.548], [0.776, 1.361, 20.269], [2.405, 6.22, 21.957], [9.826, 9.151, 14.757], [0.993, 4.471, 22.441], [2.411, 9.734, 21.959], [5.55, 6.523, 15.204], [5.137, 9.726, 22.167], [9.253, 2.59, 20.154], [6.805, 7.499, 12.578], [2.362, 4.474, 23.915], [8.914, 2.719, 23.558], [-0.123, 6.22, 22.158], [9.676, 2.613, 18.152], [7.617, 7.974, 23.932], [6.247, 4.474, 22.458], [10.059, 4.47, 23.976], [7.428, 2.587, 19.257], [2.409, 2.721, 21.958], [8.96, 4.743, 19.965], [2.363, 7.975, 23.909], [8.82, 0.615, 20.226], [7.266, 9.844, 19.705], [5.416, 2.486, 17.737], [8.911, 6.219, 23.557], [3.746, 8.036, 20.053], [7.616, 4.472, 23.932], [7.666, 9.731, 21.976], [7.764, 2.99, 17.293], [10.063, 0.97, 23.979], [0.742, 7.833, 20.271], [6.251, 0.974, 22.461], [0.138, 5.364, 17.4], [5.136, 2.724, 22.168], [6.246, 7.974, 22.458], [2.477, 9.938, 18.823], [5.752, 9.172, 15.952], [5.04, 6.172, 12.763], [8.117, 7.888, 16.422], [1.545, 4.093, 15.09], [1.908, 9.068, 14.197], [0.72, 0.943, 14.299], [5.367, 10.032, 18.502], [1.033, 6.818, 15.396], [10.837, 5.234, 11.563], [8.553, 1.353, 14.078], [7.279, 4.884, 17.591], [2.578, 2.304, 14.133], [2.108, 3.737, 11.822], [4.82, 3.873, 13.385], [3.68, 1.515, 19.953], [0.042, 9.802, 19.222], [4.345, 4.715, 16.857], [9.103, 3.239, 15.714]]}, "notes_on_the_results": {"known_limit": "Where our DFT code holds a lanthanide's 4f shell in the core, it uses pslibrary's PAW files with an added f projector. That projector was set by agreement with VASP, so a repeat in VASP isn't wholly independent. "}, "run_times": ["melt and quench of 2 cells with the learned potential PET-MAD, 64 runs (162 atoms): 2,136 to 4,537 s each on 4 vCPUs (AMD EPYC, Intel Xeon).", "r²SCAN relaxation in our DFT code, 128 runs (162 atoms): 134 to 1,223 s each on 16 vCPUs (AMD EPYC, Intel Xeon).", "HSE06 single point in our DFT code, 4 runs (162 atoms): 414 to 756 s each on 16 vCPUs (AMD EPYC, Intel Xeon)."]}